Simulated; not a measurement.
{"formula": "Mg6RhIn2", "space_group": "P-62m", "property": "Bader charges", "method": {"name": "r²SCAN, with Bader's analysis of the density", "program": "our DFT code", "known_error": "In our tests on over 100 crystals, our DFT code's and VASP's mean charges of an element differed by 0.01 e in the median, and by about 0.3 e at most, in perchlorates, where our DFT code's match a calculation with all the electrons."}, "notes": ["A Bader charge is not an oxidation state: in a salt it's usually smaller, and in an alloy it also counts how the atoms share the space.", "Our own script averages the atoms' charges, and gives any maximum of the density on a bond between two like atoms of a non-metal or metalloid to those atoms.", "Electrons between the atoms, as in an electride, count as an atom's unless the density has a maximum there."], "structure": {"cell": {"a": 8.137, "c": 3.243}, "sites": [["Mg", "3f", 0.3572, 0, 0], ["Mg", "3g", 0.7416, 0, 0.5], ["Rh", "1a", 0, 0, 0], ["In", "2d", "1/3", "2/3", 0.5]], "relaxed_in": "r²SCAN", "starting_structure": "a calculated one from the Alexandria database"}, "values": {"mean_charges_e": {"Mg": 1.43, "Rh": -4.09, "In": -2.25}, "mean_basin_volumes_Å3": {"Mg": 7.8, "Rh": 48.1, "In": 45.4}}, "ground_state": {"method": "r²SCAN", "program": "our DFT code", "energy_above_hull_meV_per_atom": 3, "magnetic_order": "none"}, "run_times": {"this_property": ["Our DFT code, r²SCAN single point with Bader charges (9 atoms, 540 k-points): 19 s on 4 vCPUs (AMD EPYC)."]}}